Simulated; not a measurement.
{"formula": "C6H18F4O2P2Si", "space_group": "P2_1/c", "property": "relaxed structure and formation energy", "method": {"name": "r²SCAN+rVV10", "program": "dft", "known_error": "On molecular and organic crystals with hydrogen in our tests, none with a Hubbard U, it put 14 formation energies 0.1 eV per atom below their measured enthalpies, and made volumes 5% too small, on average. Its competing phases and elements may have used any of our builds. Put on one zero, their energies agreed within 0.13 meV per atom in nine of ten, but about one magnetic run in fifty ended in another state."}, "notes": ["A learned potential took the relaxation's first steps, and DFT finished it. No distortion of lower symmetry was looked for, except any that an order of spins or orbitals brings, so the crystal may be unstable against one.", "The hull is built from a list of measured and predicted phases of these elements, in the same method. Most of those were relaxed by a learned potential and then loosely by DFT, which in a few left the potential's cell as it was.", "The formation energy leaves out zero-point energy, which matters with so much hydrogen.", "The cohesive energy is relative to free atoms, and not to free molecules.", "The groups are judged by their atoms' distances, and leave out bonds to metals.", "A label such as H1 counts that element's sites, in the structure's order.", "Our list of phases has no other structure of this formula, so none was compared.", "In a crystal of molecules, the gap in r²SCAN+rVV10 was typically 35 to 45% narrower than by G₀W₀ in our tests."], "structure": {"cell": {"a": 6.138, "b": 9.343, "c": 11.269, "beta": 116.39}, "sites": [["H", "4e", 0.1587, 0.2128, 0.4212], ["H", "4e", 0.174, 0.0849, 0.6353], ["H", "4e", 0.1915, 0.707, 0.9117], ["H", "4e", 0.2803, 0.1993, 0.3047], ["H", "4e", 0.2838, 0.0472, 0.4004], ["H", "4e", 0.2788, 0.59, 0.1209], ["H", "4e", 0.2804, 0.681, 0.7809], ["H", "4e", 0.4516, 0.0181, 0.7627], ["H", "4e", 0.4625, 0.7118, 0.4227], ["Si", "2a", 0, 0, 0], ["C", "4e", 0.1818, 0.1426, 0.3502], ["C", "4e", 0.2684, 0.5107, 0.1895], ["C", "4e", 0.2783, 0.7452, 0.3554], ["P", "4e", 0.1115, 0.5898, 0.2736], ["O", "4e", 0.0981, 0.0202, 0.871], ["F", "4e", 0.1732, 0.1418, 0.0787], ["F", "4e", 0.2332, 0.6113, 0.5839]], "relaxed_in": "r²SCAN+rVV10", "before_relaxation": {"source": "a measured one from the Crystallography Open Database", "space_group": "P2_1/c", "cell": {"a": 6.285, "b": 9.56, "c": 11.398, "beta": 116.35}, "sites": [["H", "4e", 0.1569, 0.2087, 0.4055], ["H", "4e", 0.1692, 0.0718, 0.6434], ["H", "4e", 0.2137, 0.717, 0.9112], ["H", "4e", 0.259, 0.1911, 0.3003], ["H", "4e", 0.2655, 0.0619, 0.3911], ["H", "4e", 0.2697, 0.5776, 0.1287], ["H", "4e", 0.2785, 0.692, 0.792], ["H", "4e", 0.4194, 0.0181, 0.7537], ["H", "4e", 0.4462, 0.7125, 0.4132], ["Si", "2a", 0, 0, 0], ["C", "4e", 0.1747, 0.144, 0.3437], ["C", "4e", 0.2592, 0.5105, 0.1909], ["C", "4e", 0.2817, 0.7403, 0.3573], ["P", "4e", 0.1124, 0.5901, 0.2765], ["O", "4e", 0.0977, 0.0167, 0.8722], ["F", "4e", 0.1562, 0.1435, 0.071], ["F", "4e", 0.2337, 0.6004, 0.588]]}}, "values": {"formation_energy_eV_per_atom": -0.914, "energy_above_hull_meV_per_atom": 0, "cohesive_energy_eV_per_atom": 4.23, "band_gap_eV": 6.94, "gap_is_direct": true, "least_direct_gap_eV": 6.94, "density_g_per_cm3": 1.65, "volume_Å3_per_atom": 8.77, "magnetic_order": "none", "covalent_groups_of_non_metals_per_formula_unit": {"C6H18F4O2P2Si": 1}, "dimensions_of_bonding": 0, "is_polar": false, "nearest_neighbours_Å": {"H–C": 1.09, "P–O": 1.53, "Si–F": 1.68}, "neighbours": {"H1, H2, H3, H4, H5, H6, H7, H8 and H9": "1 C at 1.09 Å", "Si": "4 F at 1.68 Å and 2 O at 1.81 Å [SiF₄O₂ octahedron]", "C1, C2 and C3": "3 H at 1.09 Å and 1 P at 1.78 to 1.79 Å", "P": "1 O at 1.53 Å and 3 C (2 at 1.78 and 1 at 1.79 Å)", "O": "1 P at 1.53 Å and 1 Si at 1.81 Å (P–O–Si 130°)", "F1 and F2": "1 Si at 1.68 Å"}, "lowest_mixture_of_other_formulas": [{"formula": "CH4", "space_group": "I-43m", "share_of_atoms": 0.682, "formation_energy_eV_per_atom": -0.258, "structure_is_from": "the Materials Project"}, {"formula": "SiF4", "space_group": "I-43m", "share_of_atoms": 0.115, "formation_energy_eV_per_atom": -3.401, "structure_is_from": "the Materials Project"}, {"formula": "SiP2O7", "space_group": "P2_1/c", "share_of_atoms": 0.073, "formation_energy_eV_per_atom": -2.556, "structure_is_from": "the Materials Project"}, {"formula": "POF3", "space_group": "P-3m1", "share_of_atoms": 0.049, "formation_energy_eV_per_atom": -2.673, "structure_is_from": "Alexandria"}, {"formula": "C", "share_of_atoms": 0.045}, {"formula": "P", "share_of_atoms": 0.036}], "energy_above_that_mixture_meV_per_atom": -32}, "measured": ["Measured at 120 K: a = 6.285 Å, b = 9.560 Å, c = 11.398 Å and β = 116.35° (George et al., Dalton Transactions, 2011; COD 7021854). The relaxed volume is 5.7% smaller. In the measured cell, the relaxed fractional coordinates put every atom but H within 0.12 Å of its measured place, and every H within 0.19 Å. A measured place of H is often rough, above all where it was found with X-rays, which hardly see H and put it too near the atom that it is bonded to.", "Measured: volume 9.30 Å³/atom (120 K, diffraction)."], "notes_on_the_results": {"notes": ["Its volume ends 6% smaller than in the measured structure from which it began. The calculation leaves out thermal and zero-point expansion.", "Through its 2 O and 4 F, Si shares corners with 2 P. Through its 3 C and 1 O, P shares a corner with 1 Si.", "The strongest bonds, judged by their lengths, form separate H₁₈SiC₆P₂O₂F₄ groups, and the shortest contact between those is H–F at 2.12 Å. Between atoms other than H it is C–F at 3.20 Å.", "The formation energy is relative to H₂ molecules, diamond Si, graphite, black P (measured enthalpies usually start from red P or else from white P, which lies higher), O₂ molecules and F₂ molecules.", "The relaxed crystal is itself among the listed phases, and the Materials Project or the COD lists a sample in its space group.", "No moments survive from a start with parallel spins.", "The band gap is direct, at Γ. The valence bands are as high at a point near k = (0.17, 0, −0.43), to within 0.01 eV. Here k is in the reciprocal axes of the conventional cell."]}, "run_times": {"relaxation_and_ground_state": ["The learned potential PET-MAD, first guess at the structure, which DFT may not use (66 atoms): 30 s on 4 vCPUs (AMD EPYC).", "r²SCAN+rVV10 single point (66 atoms, 16 k-points, spin-polarised): 9 s on 16 vCPUs (Intel Xeon).", "r²SCAN+rVV10 relaxation, 2 runs (66 atoms): 15 s (72 k-points, 2 steps) and 34 s (16 k-points, 10 steps) on 16 vCPUs (Intel Xeon).", "r²SCAN+rVV10 single point with band energies, 2 runs (66 atoms, 16 k-points): 10 s (bands at 16 k-points) and 22 s (bands at 69 k-points) on 16 vCPUs (Intel Xeon).", "Together these used 26 vCPU-minutes."]}}